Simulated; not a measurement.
{"formula": "C6H15N3O7", "space_group": "P2_1", "property": "refractive index and optical absorption", "method": {"name": "r²SCAN+rVV10 by independent particles, moved to HSE06's gap, without excitons, local fields, phonons or spin–orbit coupling", "program": "dft", "known_error": "In our tests on three crystals of molecules or rare-gas atoms the refractive index was 6 to 9% too high, partly because their relaxed cells are denser than the measured ones."}, "notes": ["Local fields, which are strong in a molecule or a molecular ion, would lower the index most along its bonds, and can halve the birefringence, though they hardly changed a carbonate's.", "The nitrate ion also absorbs light near 4.1 eV, by an excitation within the ion, which a band gap leaves out (in water at 303 nm: Holliman et al., 2017, Sci. Rep. 7, 11105).", "The onsets rest on HSE06's gap, which is too narrow in such crystals, and leave out excitons, which lower a real edge and so take back much of that error, or reverse it. In our two tests, that gap lay 0.3 and 0.4 eV above the measured edge of absorption.", "Coordinates of k are in the reciprocal axes of the conventional cell.", "The remaining notes are on the crystal's structure and ground state.", "In a crystal of molecules, the gap in r²SCAN+rVV10 was typically 35 to 45% narrower than by G₀W₀ in our tests."], "structure": {"cell": {"a": 7.532, "b": 5.407, "c": 12.635, "beta": 94.31}, "sites": [["C", "2a", 0.054, 0, 0.3978], ["C", "2a", 0.2188, 0.9578, 0.8702], ["C", "2a", 0.2388, 0.2386, 0.8625], ["C", "2a", 0.2478, 0.0515, 0.4342], ["C", "2a", 0.297, 0.9163, 0.5374], ["C", "2a", 0.4347, 0.307, 0.8792], ["H", "2a", 0.0324, 0.5465, 0.5397], ["H", "2a", 0.0048, 0.3333, 0.932], ["H", "2a", 0.0126, 0.1094, 0.3276], ["H", "2a", 0.0348, 0.8046, 0.3783], ["H", "2a", 0.1623, 0.5533, 0.9463], ["H", "2a", 0.1747, 0.2914, 0.0195], ["H", "2a", 0.1831, 0.3041, 0.7855], ["H", "2a", 0.263, 0.9419, 0.6944], ["H", "2a", 0.2712, 0.2485, 0.4462], ["H", "2a", 0.3224, 0.0438, 0.2797], ["H", "2a", 0.3595, 0.7752, 0.3439], ["H", "2a", 0.4521, 0.5063, 0.8716], ["H", "2a", 0.4912, 0.2478, 0.9573], ["H", "2a", 0.4925, 0.0267, 0.3726], ["H", "2a", 0.5075, 0.2153, 0.8193], ["O", "2a", 0.1514, 0.6296, 0.1761], ["O", "2a", 0.188, 0.868, 0.9579], ["O", "2a", 0.2227, 0.24, 0.1668], ["O", "2a", 0.2454, 0.8296, 0.7888], ["O", "2a", 0.2582, 0.0431, 0.6195], ["O", "2a", 0.3359, 0.4667, 0.2963], ["O", "2a", 0.3577, 0.7054, 0.5374], ["N", "2a", 0.1391, 0.3614, 0.9447], ["N", "2a", 0.2351, 0.4478, 0.2127], ["N", "2a", 0.3646, 0.9661, 0.352]], "relaxed_in": "r²SCAN+rVV10", "starting_structure": "a measured one from the Crystallography Open Database"}, "values": {"refractive_index_at_long_wavelengths": 1.57, "electronic_permittivity": 2.47, "refractive_index_at_589_nm": 1.58, "refractive_index_at_589_nm_by_polarisation": {"at 8° from a": 1.51, "along b": 1.62, "nearly perpendicular to the ab plane": 1.62}, "birefringence_at_long_wavelengths": 0.105, "birefringence_at_589_nm": 0.111, "abbe_number": 60, "onset_of_direct_absorption_at_1_per_μm_eV": 5.81, "onset_above_band_gap_eV": 0.09, "onset_of_direct_absorption_at_10_per_μm_eV": 7.1, "direct_absorption_at_589_nm_per_μm": 0, "efficiency_of_an_ideal_solar_cell_0.5_μm_thick_by_direct_absorption_percent": 0.0}, "ground_state": {"method": "r²SCAN+rVV10", "program": "dft", "energy_above_hull_meV_per_atom": 240, "magnetic_order": "none"}, "notes_on_the_results": {"notes": ["Every transition is moved up by 1.50 eV, which makes the least direct gap 5.75 eV, as in HSE06. The band gap in HSE06 is 5.73 eV, and without phonons nothing is absorbed between the two.", "The transition across r²SCAN+rVV10's least direct gap, at the zone-boundary point k = (0.5, 0, −0.5), is forbidden or nearly so: its Kane energy 2|p|²/m is under 0.01 eV. The first transition at that point whose mean Kane energy is 1 eV or more lies 1.45 eV higher.", "Some polarisation reaches 1 per μm at 5.79 eV, and at 6.59 eV all of them do, a spread of 0.80 eV. The first polarisation lies along b and the last at 11° from c, 90° apart. In between, the strongest absorption falls back to 0.02 per μm, at 6.12 eV.", "Up to 13 eV, the mean ε₂, smoothed by 0.1 eV, has peaks of 0.19 at 6.4 eV, 4.7 at 7.2 eV, 2.6 at 8.4 eV and 1.8 at 10.8 eV.", "The remaining notes are on the crystal's structure and ground state.", "Its volume ends 6% smaller than in the measured structure from which it began. The calculation leaves out thermal and zero-point expansion."]}, "run_times": {"this_property": ["HSE06 single point with band energies (62 atoms, 12 k-points, bands at 6 k-points): 46 s on 16 vCPUs (Intel Xeon).", "r²SCAN+rVV10 single point with independent-particle optics (62 atoms, 36 k-points, 18-point k-mesh for the optics, 231 bands, k·p interpolation between the k-points): 34 s on 16 vCPUs (Intel Xeon).", "r²SCAN+rVV10 single point with independent-particle optics (62 atoms, 36 k-points, 1 k-point for the optics, 89 empty bands): 34 s on 16 vCPUs (Intel Xeon).", "Together these used 30 vCPU-minutes."]}}